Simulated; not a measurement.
{"formula": "FeCl2", "space_group": "C2/m", "property": "band gap", "method": {"name": "HSE06, without phonons or spin–orbit coupling", "program": "dft", "known_error": "In our tests on 44 magnetic insulators of 3d metals, HSE06 missed the measured gap, mostly an edge of absorption, by 0.7 eV on average, and was usually too wide."}, "notes": ["Those differ slightly, which adds to the error of any difference between the runs, and can by itself fail a check.", "Whether the gap is direct is judged in the zone of the magnetic cell, which is twice as large as the crystal's primitive cell and folds its bands.", "Excitations within a partly filled d shell can absorb light far below this gap.", "The remaining notes are on the crystal's structure and ground state.", "r²SCAN+U+rVV10 can choose the wrong magnetic order, or give one to a crystal that really has none.", "With a U, an order of the d orbitals can distort a crystal far more than it really does."], "caution": "The crystal's structure or ground state is in some doubt; see the notes after the results.", "structure": {"cell": {"a": 6.283, "b": 3.543, "c": 5.809, "beta": 90.01}, "sites": [["Fe", "2a", 0, 0, 0], ["Cl", "4i", 0.3343, 0, 0.7622]], "relaxed_in": "r²SCAN+U+rVV10 (U = 2.5 eV on Fe)", "starting_structure": "a calculated one from the Materials Project"}, "values": {"band_gap_eV": 3.03, "gap_type": "indirect", "least_direct_gap_eV": 3.06, "sizes_of_the_largest_moments_within_atomic_spheres_μB": {"Fe": 3.62}}, "measured": ["Measured on FeCl2 (R-3m): ordered moment 4.5 μB (for Fe, neutron diffraction).", "Measured on FeCl2 (rhombohedral, R-3m): ordered moment 4.5 μB (for Fe, neutron diffraction).", "Measured on FeCl2 (R-3m): ordered moment 4.2 μB (for Fe, 4.2 K)."], "ground_state": {"method": "r²SCAN+U+rVV10", "program": "dft", "energy_above_hull_meV_per_atom": 0, "band_gap_eV": 2.58, "magnetic_order": "antiferromagnetic"}, "notes_on_the_results": {"notes": ["HSE06 was started in more than one way, since it can stay in whichever state of an open shell it begins with.", "The run that is given began from the ground state's own filling of the orbitals, with a U on the d or f orbitals in its semilocal first stage alone.", "It ends 7.5 meV per atom below the state that HSE06 reaches from r²SCAN+U+rVV10's moments alone, on the same structure.", "The remaining notes are on the crystal's structure and ground state.", "The crystal's relaxation began in space group P-3m1 with 3 atoms in the primitive cell, and didn't keep that symmetry.", "Learned potentials relaxed some other structures of this formula and put them higher, and DFT didn't calculate them, so one may still be lower."]}, "run_times": {"this_property": ["HSE06 single point with band energies (6 atoms, 60 k-points, bands at 4 k-points, spin-polarised): 15 s on 16 vCPUs (AMD EPYC).", "PBEsol+U single point (6 atoms, 30 k-points, spin-polarised): 15 s on 4 vCPUs (Intel Xeon).", "PBEsol+U single point (6 atoms, 30 k-points, spin-polarised): 7 s on 16 vCPUs (Intel Xeon).", "PBEsol+U search for the lowest filling of the orbitals (6 atoms, 30 k-points, spin-polarised, light settings): 45 s on 4 vCPUs (Intel Xeon).", "HSE06 single point with band energies, 2 runs (6 atoms, 60 k-points, bands at 4 k-points, spin-polarised): 99 s to 5.5 min each on 16 vCPUs (Intel Xeon).", "Together these used 2.1 vCPU-hours."]}}